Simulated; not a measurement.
{"formula": "Cu4ZnSn", "space_group": "F-43m", "property": "orbital make-up of the electronic states", "method": {"name": "r²SCAN, with Löwdin's projections of the states", "program": "our DFT code", "known_error": "In our tests on 61 crystals, our DFT code and VASP agreed within 0.05 eV on a centre and 1 point on a share nine times in ten, but another choice of orbitals often changes a share by 10 to 60% of itself, and typically moves a centre by 0.1 eV, or by 0.3 for an early metal's d and 0.7 for a metal's p."}, "notes": ["Our DFT code projects the states on free atoms' orbitals, made orthogonal by Löwdin's method, and our own script averages over energy, so counts and shares are approximate.", "A shell's centre is the mean energy of the middle 80% of its filled states, over all its element's atoms, and its marks are the means around their 10% and 90% points. Its count includes its share of the bonds, so a formally empty shell has one too.", "In our tests against measurement (in arXiv:1505.05245 and arXiv:2007.11150), r²SCAN put the d states of Zn and Cd 1.6 to 3.2 eV too high.", "Energies are from the Fermi level, and states are counted down to −12 eV, or −17 for Zn 3d, Sn 5s and Sn 5p. A shell may have gaps between its marks, so its centre is a mean and needn't be a level. Weight in a distant band can pull a mark far out, and the centre too.", "Densities of states are of both spins, and are converged to about 5%, except beside narrow peaks and in dips. Those at the Fermi level are averaged over about 0.1 eV, so beside a steep edge they take in its tail.", "These states are calculated without spin–orbit coupling, which would split Sn 5p.", "The remaining notes are on the crystal's structure and ground state.", "r²SCAN puts grey tin, the reference for Sn, about 0.1 eV per atom too far below white tin, the metal (against the real difference in Mehl et al., arXiv:2010.07168). So a metal's formation energy can be about 0.1 eV too high for each Sn atom, as our fit to measured intermetallics also finds, with a wide scatter. That changes its energy above the hull only where elemental Sn is a competing phase."], "caution": "Some of these results are doubtful; see the notes after them.", "structure": {"cell": {"a": 6.911}, "sites": [["Cu", "16e", 0.6255, 0.6255, 0.6255], ["Zn", "4a", 0, 0, 0], ["Sn", "4c", 0.25, 0.25, 0.25]], "relaxed_in": "r²SCAN", "starting_structure": "a calculated one from the Alexandria database"}, "values": {"filled_shells": {"Cu 3d": {"electrons_per_atom": 9.8, "centre_eV": -3.06, "lower_mark_eV": -4.5, "upper_mark_eV": -1.9}, "Zn 3d": {"electrons_per_atom": 10.0, "centre_eV": -7.6, "lower_mark_eV": -7.8, "upper_mark_eV": -7.2}, "Sn 5s": {"electrons_per_atom": 1.6, "centre_eV": -7.62, "lower_mark_eV": -10.2, "upper_mark_eV": -1.6}, "Sn 5p": {"electrons_per_atom": 3.4, "centre_eV": -3.85, "lower_mark_eV": -7.2, "upper_mark_eV": -0.5}}, "states_at_the_fermi_level_per_eV_per_atom": 0.2, "mean_states_per_eV_per_atom_in_ranges_from_the_fermi_level": {"−1.5 to 0 eV": 0.43, "−0.3 to 0 eV": 0.29, "0 to 0.3 eV": 0.14, "0 to 1.5 eV": 0.21}, "shares_at_the_fermi_level_percent": {"Sn 5p": 32, "Cu 3d": 26, "Sn 5s": 2, "the rest": 40}, "states_at_the_fermi_level_per_eV_per_atom_of_its_element": {"Cu 3d": 0.078, "Zn 3d": 0.006, "Sn 5s": 0.024, "Sn 5p": 0.38}}, "ground_state": {"method": "r²SCAN", "program": "our DFT code", "energy_above_hull_meV_per_atom": 77, "magnetic_order": "none"}, "notes_on_the_results": {"notes": ["Within 1.5 eV of the Fermi level the density of states, per eV and atom and averaged over about 0.1 eV, is highest (0.79) at the lower end of that range. Within 1.5 eV of the Fermi level it is lowest (0.13) at +0.30 eV.", "The rest of the states lies in shells that aren't named, such as most elements' outer s, or in no orbital, as between the atoms. At the Fermi level it is so large that the named shells are a poor description. Most metals' empty p shells aren't projected on, so their neighbours' counts and shares take in part of that weight.", "The remaining notes are on the crystal's structure and ground state.", "The crystal's relaxation began in space group R3m with 6 atoms in the primitive cell, and ended within 0.03 Å of the higher symmetry of space group F-43m."]}, "run_times": {"this_property": ["Our DFT code, r²SCAN single point with density of states (6 atoms, 9×9×9 k-mesh, 17×17×17 k-mesh for the density of states): 25 s on 16 vCPUs (AMD EPYC)."]}}